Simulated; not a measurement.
{"material": "amorphous SiO₂/largely crystalline HfO₂ with an oxide layer of 50% B and 50% Y", "family": "dipole layers between amorphous silica and largely crystalline hafnia", "design": {"dopant": "B", "codopant": "Y", "share": 50}, "added_cations_1e14_per_cm2": {"B": 3.63, "Y": 3.63}, "method": "Learned potentials made this structure. NEP89 quenched the two films, and PET-MAD relaxed them, and then, with every mass set to 25 u, melted the middle of the stack at 5000 K, held it at 3200 K for 4.5 ps, cooled it to 1400 K in 9 ps and then to 100 K, and relaxed it. r²SCAN in our DFT code at 500 eV (PAW, Γ point, dipole correction) then relaxed it for up to 12 steps, towards 0.12 eV/Å. Atoms tagged 0 stayed where the potentials put them, and those tagged 2 moved as one body. The undoped stacks' and crystalline oxides' values were calculated beforehand in our DFT code, with the same PAW files. A threshold shift is the vacuum step of a blank, which is the same stack with a layer of HfO₂, less this stack's.", "check_against_measurements": {"summary": "This method missed its check against measured shifts twice. At first, against the stack with no layer, only three of La, Al, Y, Mg and Sc had the right sign, where four were asked. The blank was brought in after that, and Ti, Ta, Sr and three lanthanides were tried, the last with Y standing in for them in the melt. Differences between layers were then 0.32 V off (root mean square), where 0.25 was allowed and predicting no change gives 0.44. Against the blank, ten of the 11 shifts were too negative, and two of the three measured as positive weren't reproduced. The most negative shift was about twice the largest reported for it, and for the four new elements with negative measured shifts, differences were no better than predicting none. So the check supports a large change's direction, and not its size. Most measured doses are unknown, and two values are inferred from abstracts. The other elements, and the gap, thickness and energy, are unchecked.", "properties": {"threshold shift": {"bar": "missed, with differences between layers 0.32 V off, where 0.25 was allowed and predicting no change gives 0.44, and two of three measured positive shifts not reproduced", "least_change_taken_as_resolved": "0.75 V"}}}, "limits": "There is no silicon channel, gate metal or fixed charge, and the layer was put at the interface by hand. The potentials have no explicit long-range electrostatics. PET-MAD's energies favour large dipoles more than r²SCAN's do, so it probably exaggerates differences between layers. The slab's free faces can set its gap. The melt's height is fixed by an assumed volume for each oxide, which the added thickness mostly repeats.", "zero_of_the_shifts": "The blank only adds HfO₂ to HfO₂, which should shift nothing, yet its vacuum step lies 0.26 ± 0.05 V from that of the stack with no layer, for an unknown cause. So the zero of these shifts is unsure by about that much, and those from the blank were mostly more negative than the measured ones. This layer's mean shift is negative from the blank and positive from the stack with no layer, so the calculation doesn't show which way it moves a threshold.", "cells": 128, "threshold_shift_V": {"mean": -0.194, "standard_error": 0.08}, "added_thickness_angstrom": {"mean": 2.341, "standard_error": 0.024}, "slab_gap_r2SCAN_plus_HSE06_opening_eV": {"mean": 5.055, "standard_error": 0.047}, "energy_per_cation_from_crystalline_oxide_eV": {"mean": -0.055, "standard_error": 0.032}, "single_cells_shifts_V": [0.64, 0.79, -0.74, -3.05, -2.01, 0.39, -0.38, -0.35, -0.29, -1.15, -0.15, -1.03, -1.33, -0.96, 0.88, 0.43, -0.11, -0.88, 0.43, 0.22, -0.81, -0.05, 0.04, -0.53, -0.38, 1.44, -0.75, -1.2, -0.38, 0.15, -0.78, -0.66, -1.3, 0.61, -0.06, -1.81, 0.15, 0.36, -0.1, -0.99, 0.81, 1.15, 0.4, -1.19, -0.53, -0.14, 2.31, 0.87, -2.74, 0.82, -0.82, 0.26, 0.35, 1.22, 0.73, 0.17, -0.23, -1.99, -0.18, -0.76, 1.09, -0.5, -1.91, -0.2, -1.78, -0.62, 0.47, 1.47, -0.83, 0.98, 0.04, -0.32, 1.75, 0.15, -0.32, -0.54, -1.46, -1.75, 0.63, -0.1, -0.63, 1.16, 1.16, -0.93, -0.46, -0.21, -0.15, -0.15, 0.03, -0.23, 0.28, 0.39, -1.11, 0.08, 0.29, 1.0, -1.58, -0.79, -0.69, -0.46, 0.58, 0.4, -0.92, -0.26, 0.37, -0.57, -0.54, 1.48, -1.32, 0.2, 0.74, -0.72, -0.52, -1.11, 0.64, -0.97, -0.44, 0.27, -0.01, 1.28, -0.65, -0.4, 0.47, -0.79, -0.86, -0.43, 0.82, 0.4], "report": "Means over 128 cells, each ± its standard error. Learned potentials melted, quenched and relaxed them, and r²SCAN relaxed their middles further.\nThreshold shift from the blank: −0.19 ± 0.08 V. Single cells scatter by 0.90 V, with quartiles of −0.76, −0.20 and +0.40 V.\nThat is a dipole of −0.07 ± 0.03 D for each added cation, counted positive where the hafnia's side is positive.\nFrom the stack with no layer, the shift would be +0.07 ± 0.08 V. The check against measurements didn't settle which zero is better. The two zeros give opposite signs here.\nFormal ionic charges on the same atoms, with no electronic screening, would give −0.04 ± 0.30 V from the blank.\nIn 4 of the cells, HSE06 at fixed atoms moves the shift by −0.03 ± 0.03 V. That isn't included.\nNo measured shift was compared for B.\nMeasured with Y alone, in other stacks: −0.14 V for 0.1 nm of its oxide, and −0.22 V for 0.7 nm (Zheng et al., IEEE Transactions on Electron Devices, 2022).\nB: effective coordination number 3.0, with B–O bonds of 1.37 Å. Of its oxygens, 26% also bind Si and 54% Hf. Its depths have a standard deviation of 1.8 Å.\nY: effective coordination number 5.1, with Y–O bonds of 2.26 Å. Of its oxygens, 37% also bind Si and 59% Hf. Its depths have a standard deviation of 1.6 Å.\nAgainst the stack with no layer, Si–O–Si bridges change by −1.1 ± 0.2 a cell, and oxygens on just one Si by +2.3 ± 0.4. Against the blank, whose HfO₂ itself opens about two bridges, they change by +1.0 ± 0.2 and −1.8 ± 0.4.\nThickness added to the stack with no layer: +2.34 ± 0.02 Å. The melt was held 2.39 Å taller, by an assumed 33.0 Å³ for each added cation with its oxygen, so this thickness mostly repeats an input.\nGap of the whole slab: 5.06 ± 0.05 eV, against 5.09 in the blank. It is r²SCAN's mean of 3.97 eV, plus the 1.08 eV that HSE06 adds in 4 of the cells.\nIn r²SCAN the highest filled state lies 95% on O, with 34% in the two unmelted outer layers. In r²SCAN the lowest empty state lies 51% on Hf, 44% on O, with 67% in the two unmelted outer layers. A state's shares are as our DFT code divides it among the atoms, and another division would give other shares.\nEnergy to take in a cation from B₂O₃ (space group 152, relaxed in r²SCAN in VASP) and Y₂O₃ (space group 206, relaxed in r²SCAN in VASP): −0.06 ± 0.03 eV. It includes what the fast quench leaves in the glass.\nr²SCAN's root mean square force on the melted atoms was 0.19 eV/Å before it relaxed them. The largest force left in a cell has a median of 0.10 eV/Å, and is at most 2.12.", "run_times": ["melt and quench of 2 cells with the learned potential PET-MAD, 64 runs (164 atoms): 2,114 to 5,485 s each on 4 vCPUs (AMD EPYC, Intel Xeon).", "r²SCAN relaxation in our DFT code, 128 runs (164 atoms): 118 to 1,173 s each on 16 vCPUs (AMD EPYC, Intel Xeon).", "HSE06 single point in our DFT code, 4 runs (164 atoms): 602 to 1,145 s each on 16 vCPUs (Intel Xeon)."]}